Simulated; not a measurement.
{"fragment": "AlBr", "formula": "AlBr", "face": "W(110)", "about": "Part of a network of reactions for the thermal atomic layer deposition of W on itself. The slab was cut from the crystal at rev-vdW-DF2's lattice (a = 3.172 Å), and is 6.7 Å thick, with its lowest 50% of atoms held. In rev-vdW-DF2's tests of this slab with Cl, CO and an adatom, a finer k-mesh than the energies' moved an energy of adsorption by up to 0.04 eV (2.1%), a wider cell (where the site was the same) by 0.010 eV (0.5%), and more held layers by 0.02 eV (0.8%), where the percentages are of those energies' mean size.", "method": "Plane-wave PAW DFT. rev-vdW-DF2 made the structures and vibrations, from starts that learned potentials proposed, and r²SCAN+rVV10, optB88-vdW and RPBE are single points on those structures. optB88-vdW is close kin to rev-vdW-DF2, so their agreement shows little, and RPBE has no dispersion, so it binds large fragments too weakly. A star marks what is adsorbed. Each fragment is alone in its cell on a clean face, where a film that grows is crowded and rough. Energies are electronic, with no zero-point energy unless they say so. The slab is W64, with its lowest 32 atoms held, in a cell of 1.14 nm² by 25 Å, with a dipole correction. Its k-mesh is 3×3 for structures and 3×3 for energies, which are extrapolated from a Gaussian smearing of 0.2 eV. Each energy had a search for lower electronic states. rev-vdW-DF2's also tested for a magnet, and the other methods have spin only where it found one. Free molecules and solids were relaxed in rev-vdW-DF2 too, in cells and meshes of their own, and each method has one cutoff for them and the slab. Atoms count as bonded within 1.22 times the sum of their covalent radii plus 0.1 Å, and hollows of different stacking aren't told apart. Wavenumbers are with the slab held still, so by the reduced mass the stretch of a bond to one of its atoms is too low, by up to about half where that atom is much the lighter.", "search": "The learned potential PET-MAD relaxed 40 starts, which were made by docking it at random sites. It then tried 16 changes to the lowest. Another learned potential relaxed 48 more starts. DFT relaxed 5 of the proposed structures.", "known_errors": ["Against 9 binding energies of H, O and small molecules on Ru, Rh and Ir, derived from measurements, the mean absolute error was 0.33 eV (29% of the mean size) in rev-vdW-DF2, 0.49 (43%) in r²SCAN+rVV10, 0.33 (29%) in optB88-vdW and 0.29 (25%) in RPBE. In rev-vdW-DF2, all of them were too strong. RPBE's error is mostly that of NH₃ and two alkanes, which it binds too weakly or not at all. In rev-vdW-DF2, 7 differences between them of over 0.2 eV (0.61 on average) were 25% off, and 100% had the right sign. So rev-vdW-DF2 missed our pass mark (0.2 eV and 25%, with differences under 50% off and 85% right in sign). Trends between faces are barely tested. No measured case had a halogen, a precursor or a large ligand, or was on Mo or a compound.", "In all 26 whole reactions that were checked against tabulated enthalpies (of metal halides, carbonyls and RuO₄), all four methods put the way from the gaseous precursor to the film too far uphill, by a mean 1.6 to 1.9 eV a molecule (47% to 57% of the mean size). Their spread doesn't show this error, and how it's shared among the steps is unknown.", "A random 75 early fragments were searched again, about three times as hard and from another seed. In rev-vdW-DF2 that found a state over 0.1 eV lower (3% of a mean formation energy) in 6 of them, by at most 0.8 eV. The larger ones among them had had about 50 to 65 starts on PET-MAD, where later ones have 112."], "first_starts_that_became_something_else_on_PET-MAD": {"Al* + Br*": 13}, "adsorption_energy_eV": {"reaction": "AlBr(g) → AlBr*", "rev-vdW-DF2": -2.85, "r²SCAN+rVV10": -3.41, "optB88-vdW": -2.78, "RPBE": -2.53, "range": "0.88 eV, 30% of their mean size (0.63 eV without RPBE)", "signs": "agree"}, "formation_energy_eV": {"reaction": "Al(solid) + HBr(g) → AlBr* + 0.5 H2(g)", "rev-vdW-DF2": -2.47, "r²SCAN+rVV10": -2.67, "optB88-vdW": -2.59, "RPBE": -2.22, "range": "0.45 eV, 18% of their mean size (0.20 eV without RPBE)", "signs": "agree"}, "desorption": {"about": "Whole, by detailed balance with an ideal gas, assuming that every collision sticks with no barrier, on 15 sites a nm². It may react sooner. The adsorbate's atoms vibrate harmonically on a rigid slab, with imaginary modes and those under 50 cm⁻¹ raised to that, which understates the entropy of what is loosely bound.", "°C": [200, 300, 400], "rev-vdW-DF2_zero_point_change_on_adsorbing_eV": 0.04, "free_energy_of_adsorption_at_10_Pa_eV": {"rev-vdW-DF2": [-1.65, -1.41, -1.17], "r²SCAN+rVV10": [-2.21, -1.97, -1.73], "optB88-vdW": [-1.58, -1.34, -1.11], "RPBE": [-1.33, -1.09, -0.85]}, "log10_rate_constant_per_s": {"rev-vdW-DF2": [-13.7, -8.5, -5.0], "r²SCAN+rVV10": [-19.6, -13.5, -9.2], "optB88-vdW": [-13.0, -8.0, -4.5], "RPBE": [-10.2, -5.7, -2.6], "range": [9.4, 7.8, 6.6], "range_without_RPBE": [6.6, 5.5, 4.7]}}, "in_rev-vdW-DF2": {"bonded": "Al to 4 W", "bonds_to_the_slab_Å": {"Al1–W(s)": [2.63, 2.63, 2.97, 2.98]}, "own_bonds_Å": {"Al1–Br2": 2.27}, "bader_charge_e": 0.53, "bader_charges_e": {"Al1": 1.29, "Br2": -0.76}, "work_function_eV": {"clean": 5.02, "with_it": 5.38}, "d_band_centre_of_the_bonded_atoms_when_clean_eV": 0.0, "largest_move_of_a_slab_atom_Å": 0.06, "wavenumbers_cm-1": "25 27 106 128 171 471", "poses_and_their_eV_above_it_on_the_structures_mesh": [["Al to 4 W", 0.0], ["Al to 3 W; Br to 3 W", 0.17], ["Al to 4 W; Br to 1 W", 0.2], ["Al to 4 W; Br to 1 W", 0.23]], "structure_Å": "Al1 0.00 0.00 2.04; Br2 0.00 0.00 4.31; W(s) 1.81 -1.28 0.06; W(s) 0.95 1.34 -0.01; W(s) -0.95 -1.34 -0.01; W(s) -1.81 1.28 0.06"}, "run_times": ["a search for a fragment's poses with the learned potential PET-MAD (66 atoms): 86 s on 16 vCPUs (AMD EPYC).", "relaxations with a learned potential, and not DFT (66 atoms): 3 s on one shared H100.", "rev-vdW-DF2 relaxation of a slab, 6 runs (64 to 66 atoms): 78 to 362 s each on 16 vCPUs (AMD EPYC, Intel Xeon).", "rev-vdW-DF2 single point on a slab, with a search for lower electronic states, 3 runs (64 to 66 atoms): 122 to 346 s each on 16 vCPUs (AMD EPYC, Intel Xeon).", "r²SCAN+rVV10 single point on a slab, with a search for lower electronic states, 2 runs (64 to 66 atoms): 151 to 194 s each on 16 vCPUs (AMD EPYC).", "optB88-vdW single point on a slab, with a search for lower electronic states, 2 runs (64 to 66 atoms): 45 to 121 s each on 16 vCPUs (AMD EPYC, Intel Xeon).", "RPBE single point on a slab, with a search for lower electronic states, 2 runs (64 to 66 atoms): 29 to 39 s each on 16 vCPUs (AMD EPYC).", "rev-vdW-DF2 force constants of an adsorbate by finite differences in the DFT code (66 atoms): 549 s on 16 vCPUs (Intel Xeon)."]}